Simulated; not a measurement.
{"formula": "K2AcNpO6", "space_group": "P2_1/c", "property": "Bader charges", "method": {"name": "r²SCAN, with Bader's analysis of the density", "program": "our DFT code", "known_error": "In our tests on over 100 crystals, our DFT code's and VASP's mean charges of an element differed by 0.01 e in the median, and by about 0.3 e at most, in perchlorates, where our DFT code's match a calculation with all the electrons."}, "notes": ["A Bader charge is not an oxidation state: in a salt it's usually smaller, and in an alloy it also counts how the atoms share the space.", "Our own script averages the atoms' charges, and gives any maximum of the density on a bond between two like atoms of a non-metal or metalloid to those atoms.", "The values leave out spin–orbit coupling.", "The remaining notes are on the crystal's structure and ground state.", "Where empty 5f levels set the gap, that in r²SCAN can be far narrower than a hybrid functional's, and we haven't tested it against measurement.", "With spin–orbit coupling a gap in r²SCAN is usually too narrow, so it needn't be nearer the real one than the gap without."], "values": {"mean_charges_e": {"K": 0.86, "Ac": 2.31, "Np": 2.93, "O": -1.16}, "mean_basin_volumes_Å3": {"K": 19.2, "Ac": 22.1, "Np": 13.2, "O": 16.5}}, "structure": {"cell": {"a": 6.25, "b": 6.258, "c": 10.816, "beta": 125.13}, "sites": [["K", "4e", 0.2542, 0.0201, 0.7504], ["Ac", "2a", 0, 0, 0], ["Np", "2d", 0.5, 0, 0.5], ["O", "4e", 0.2148, 0.013, 0.2762], ["O", "4e", 0.2759, 0.6935, 0.0307], ["O", "4e", 0.3423, 0.2435, 0.033]], "relaxed_in": "r²SCAN", "starting_structure": "a calculated one from the Alexandria database"}, "ground_state": {"method": "r²SCAN", "program": "our DFT code", "energy_above_hull_meV_per_atom": 27, "magnetic_order": "none"}, "run_times": {"this_property": ["Our DFT code, r²SCAN single point with Bader charges (20 atoms, 120 k-points): 17 s on 16 vCPUs (Intel Xeon)."]}}